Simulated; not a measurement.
{"formula": "Cs2WF6", "space_group": "P-3m1", "property": "band gap", "method": {"name": "HSE06, without phonons or spin–orbit coupling", "program": "dft", "known_error": "In our one test on a magnet of a 4d or 5d metal HSE06's gap was about 2 eV wider than the measured one, and in 44 magnetic insulators of 3d metals it missed by 0.7 eV on average."}, "notes": ["The least direct gap is taken within one spin.", "Spin–orbit coupling, which is left out, may change this gap.", "An atomic sphere holds only a third to three quarters of a 4d or 5d ion's spin.", "The remaining notes are on the crystal's structure and ground state.", "The gap in r²SCAN+U may be too narrow, but a U on Mo or W can also open a gap in a crystal that is really a metal.", "The magnetic orders were compared without spin–orbit coupling, which is strong on W, and can change which is lowest.", "r²SCAN+U can choose the wrong magnetic order, or give one to a crystal that really has none."], "caution": "The crystal's structure or ground state is in some doubt; see the notes after the results.", "structure": {"cell": {"a": 6.288, "c": 5.029}, "sites": [["Cs", "2d", "1/3", "2/3", 0.2978], ["W", "1a", 0, 0, 0], ["F", "6i", 0.15, 0.85, 0.7765]], "relaxed_in": "r²SCAN+U (U = 3 eV on W)", "starting_structure": "a calculated one, made by putting other elements into a structure from the Materials Project or the Crystallography Open Database and relaxing it with the learned potential PET-OMat"}, "values": {"band_gap_eV": 2.02, "gap_type": "indirect", "valence_top_at": "M", "conduction_bottom_at": "Γ", "least_direct_gap_eV": 2.07, "least_direct_gap_at": "M", "band_gap_with_spin_orbit_eV": null, "sizes_of_the_largest_moments_within_atomic_spheres_μB": {"W": 0.95}}, "ground_state": {"method": "r²SCAN+U", "program": "dft", "energy_above_hull_meV_per_atom": 0, "band_gap_eV": 2.27, "band_gap_with_spin_orbit_eV": 2.24, "magnetic_order": "ferromagnetic", "kind_of_order_is_decided_in_this_method": false}, "notes_on_the_results": {"notes": ["Both edges belong to the majority spin.", "HSE06 with spin–orbit coupling isn't set up here for magnets. The change that the coupling makes in r²SCAN+U would leave a gap of 1.99 eV, but what it does to this partly filled shell there needn't hold in HSE06.", "The remaining notes are on the crystal's structure and ground state.", "The lowest calculated mixture of competing phases rests on the fitted energy of W, with which that metal's compounds are usually off by 0.1 eV for each of its atoms, and seldom by over 0.3. Alloys and other metal-rich compounds of W are left out in r²SCAN+U, and one of them might lower the mixture.", "The magnetic order is undecided, since the lowest states are too close to rank with confidence."]}, "run_times": {"this_property": ["HSE06 single point, 2 runs (9 atoms, 48 k-points, spin-polarised): 12 to 17 s each on 16 vCPUs (AMD EPYC).", "PBEsol+U single point, 2 runs (9 atoms, 18 k-points, spin-polarised): 3 to 6 s each on 4 vCPUs (AMD EPYC).", "PBEsol+U search for the lowest filling of the orbitals (9 atoms, 18 k-points, spin-polarised, light settings): 7 s on 4 vCPUs (AMD EPYC).", "Together these used 8.8 vCPU-minutes."]}}